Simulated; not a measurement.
{"formula": "Mg", "space_group": "P6_3/mmc", "property": "surface energy and work function", "of": {"face": "(1 0 -1 0)", "termination": "Mg, with Mg at 0.92 Å beneath it as cut"}, "method": {"name": "r²SCAN on a slab", "program": "dft", "known_error": "In our r²SCAN tests, work functions were 0.2 eV too low on average and up to 0.7 (37 faces of 16 crystals), and five elements' mean surface energies within 21% of measurement; compounds' are untested."}, "notes": ["The surface stress is rough: in our test on one face of a metal, it went from 0.8 to 1.9 N/m with the mesh and the thickness.", "The cut breaks 36.6 Mg–Mg (3.16 to 3.18 Å) bonds per nm², for the two new faces together.", "The slab is bare and stoichiometric. A learned potential (PET-OMat) chose its cut and starting positions, from which r²SCAN relaxed it. A reconstruction may have been missed, and no other thickness was tried."], "structure": {"cell": {"a": 3.18, "c": 5.155}, "sites": [["Mg", "2c", "1/3", "2/3", 0.25]], "relaxed_in": "r²SCAN", "starting_structure": "a measured one from the Crystallography Open Database", "slab": {"atoms": 12, "thickness_A": 16.5, "surface_cell": {"a": 3.18, "b": 5.16, "gamma": 90.0}}}, "values": {"surface_energy_J_per_m2": 0.7, "work_function_eV": 3.68, "tensile_surface_stress_averaged_over_directions_N_per_m": 0.5, "outer_atoms_move_out_from_slab_middle_A": {"Mg": -0.12}}, "measured": ["The measured work function is 3.66 eV (quoted by Dubecký and Dubecký, arXiv:1408.6636, 2014).", "The measured work function is 3.84 eV, on the (0001) face (quoted by Schröder et al., arXiv:cond-mat/0307038, 2003).", "A measured value depends on the face, and on how clean and flat the surface was.", "Measured on Mg (P63/mmc): mean surface energy 0.79 J/m².", "Measured on Mg (hcp, P63/mmc): work function 3.66 eV.", "Measured on Mg (P63/mmc): work function 3.7 eV (photoelectric).", "Measured on Mg (P63/mmc): work function 3.66 eV."], "ground_state": {"method": "r²SCAN", "program": "dft", "energy_above_hull_meV_per_atom": 0, "magnetic_order": "none"}, "run_times": {"this_property": ["The learned potential PET-OMat, first guess at the structure, which DFT may not use (2 atoms): 7 s on 4 vCPUs (Intel Xeon).", "The learned potential PET-OMat, screening and relaxations of candidate slabs, 3 runs (at most 112 atoms): from 15 s (1 face) to 49 s (12 faces) on 16 vCPUs, summing to 80 s.", "r²SCAN relaxation in a fixed cell (6 atoms, 144 k-points, cell with vacuum, 4 steps): 6 s on 4 vCPUs (AMD EPYC).", "r²SCAN relaxation in a fixed cell, 2 runs (12 atoms, cell with vacuum, 4 steps): 7 s (84 k-points) and 14 s (72 k-points) on 16 vCPUs (AMD EPYC).", "r²SCAN single point, 4 runs: from 6 s (2 atoms, 3,757 k-points) to 23 s (2 atoms, 4,131 k-points) on 4 vCPUs (AMD EPYC), summing to 48 s.", "r²SCAN single point, 2 runs (12 atoms, cell with vacuum): 11 s (187 k-points) and 17 s (153 k-points) on 16 vCPUs (AMD EPYC).", "Together these used 38 vCPU-minutes.", "These runs were for 3 cuts of its faces together."]}}